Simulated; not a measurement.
{"formula": "AmSb3O9", "space_group": "Cmcm", "property": "band gap", "method": {"name": "HSE06, without phonons or spin–orbit coupling", "program": "our DFT code", "known_error": "We have no test on such magnets, and in our tests on four magnetic dioxides of actinides HSE06 missed the measured gap by 0.3 eV on average."}, "notes": ["With americium this gap may depend on the code: in our one test, of its diiodide, VASP's was 0.4 eV narrower than our DFT code's.", "HSE06 with spin–orbit coupling isn't set up here for magnets.", "Spin–orbit coupling, which is left out, splits a partly filled f shell, and may change this gap markedly.", "The remaining notes are on the crystal's structure and ground state.", "Nearly all the compounds of Am from which the hull is built are copies of like elements' compounds, so a missing competing phase is likelier than usual.", "A partly filled 5f shell has several states in r²SCAN, and a calculation can end in one that is up to 0.1 eV per atom above the lowest, with another gap and another ranking of the magnetic orders. In our tests against measurement, r²SCAN bound trivalent americium too weakly, by about 0.8 eV for each Am atom, and tetravalent by 0.4. So it can make americium divalent where it really isn't.", "The ground state's moments on americium are the spins alone, without the orbital moments that spin–orbit coupling brings. In trivalent americium, the usual kind, the orbital moment cancels the spin, so americium may really have no moment.", "r²SCAN puts the filled 5f levels of americium too high and the empty ones too low, so the real gap may be much wider than r²SCAN's, as it was by 1.5 to 2 eV in our tests of three dioxides.", "The ground state's two gaps alone don't show whether spin–orbit coupling has inverted the bands.", "r²SCAN can choose the wrong magnetic order, or give one to a crystal that really has none."], "caution": "The crystal's structure or ground state is in some doubt; see the notes after the results.", "structure": {"cell": {"a": 6.547, "b": 8.847, "c": 11.663}, "sites": [["Am", "4c", 0, 0.2571, 0.25], ["Sb", "4a", 0, 0, 0], ["Sb", "8f", 0, 0.3768, 0.5923], ["O", "4c", 0, 0.554, 0.25], ["O", "8f", 0, 0.1622, 0.6177], ["O", "8f", 0, 0.3957, 0.0751], ["O", "16h", 0.1951, 0.1147, 0.0996]], "relaxed_in": "r²SCAN", "starting_structure": "a guess, made by putting other elements into another crystal's structure, with its cell estimated from like compounds, by learned potentials and a fit to DFT's volumes"}, "values": {"band_gap_eV": 3.0, "gap_type": "direct", "valence_top_at": "Γ", "conduction_bottom_at": "Γ", "least_direct_gap_eV": 3.0, "band_gap_with_spin_orbit_eV": null}, "ground_state": {"method": "r²SCAN", "program": "our DFT code", "energy_above_hull_meV_per_atom": 0, "band_gap_eV": 0.66, "band_gap_with_spin_orbit_eV": 0.23, "magnetic_order": "ferromagnetic", "kind_of_order_is_decided_in_this_method": false}, "notes_on_the_results": {"notes": ["Both edges belong to the majority spin.", "The remaining notes are on the crystal's structure and ground state.", "The magnetic order is undecided, since the lowest states are too close to rank with confidence.", "The gap depends on the order: in r²SCAN and on the same k-points, another state, with opposed spins and no net moment, has a gap that is 0.07 eV wider."]}, "run_times": {"this_property": ["Our DFT code, HSE06 single point with band energies, 2 runs (26 atoms, 32 k-points, bands at 1 k-point, spin-polarised): 5.9 to 23 min each on 16 vCPUs (Intel Xeon).", "Our DFT code, PBEsol+U single point, 2 runs (26 atoms, 12 k-points, spin-polarised): 57 to 77 s each on 4 vCPUs (Intel Xeon).", "Our DFT code, PBEsol+U search for the lowest filling of the orbitals (26 atoms, 12 k-points, spin-polarised, light settings): 7.0 min on 4 vCPUs (Intel Xeon).", "Together these used 8.4 vCPU-hours."]}}